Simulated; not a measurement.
{"property": "core-level binding energies and their shifts (XPS)", "surface": "hydroxylated wurtzite ZnO(0001), with 5.6 bridging OH per nm²", "species": "What this step leaves on the surface.", "step": "Surface group's replacement, on hydroxylated wurtzite ZnO(0001), with 5.6 bridging OH per nm²: aniline replaces a surface OH with NHPh, releasing H₂O", "equation": "OH* + aniline → NHPh* + H₂O", "notation": "A star marks what is bound to the surface.", "molecules": ["aniline", "H₂O, water"], "series": ["Core levels after a step on several surfaces: aniline replaces a surface OH with NHPh, releasing H₂O, changing the surface", "Core levels after a step on hydroxylated wurtzite ZnO(0001), with 5.6 bridging OH per nm²: HY replaces a surface OH with Y, releasing H₂O, changing the molecule HY"], "slab": "The slab was cut from the bulk crystal, with 4 bilayers, of which the lowest 2 are held. It has one OH for every two top Zn, at places that were sought with the learned potential PET-MAD and ranked in r²SCAN+rVV10. Its back has H on half of the O, which fills its bands. Here its cell has 53 O, 48 Zn, 17 H, N and 6 C in all, on 1.08 nm², which makes 0.92 of the added species per nm². The slab is undoped, so the field of the crystal's spontaneous polarisation isn't screened by carriers.", "definition": "A binding energy is the energy that takes one electron out of that atom's core shell, with the other electrons relaxed and the nuclei held, as in the main line of an X-ray photoelectron spectrum (XPS). It counts from the clean face's vacuum level, with the substrate's own lines held where they are on the clean face, as spectra are aligned in practice. A measured spectrum counts from the sample's Fermi level, and so lies several eV lower, so it's the distances between the lines here, the substrate's included, that compare with one. A shift is this line less the other, so that a positive one is a higher binding energy. Its initial-state part is the change in the depth of the shell's Kohn–Sham level without a hole, and its final-state part is the rest, which is negative where the hole is better screened. Satellites, multiplets and vibrations are left out.", "method": "Plane-wave PAW DFT in VASP 6.6.1, in r²SCAN, HSE06 and PBEsol, all on that one structure, with a cutoff of 450 eV, real-space projectors, Gaussian smearing of 0.05 eV, the Γ point, and the Coulomb kernel cut off across the vacuum. The PAW files are O, Zn, H, N_GW and C. Each energy is the difference of two self-consistent total energies, with and without the hole (ΔSCF). The hole is spherical and has no spin, and the rest of the core is frozen. The runs have no spin. The electron leaves the slab. Our own classical correction turns the thin slab, with a hole in every cell, into a thick solid with one hole. It treats the hole as a charge in a layered dielectric (after Komsa and Pasquarello, Phys. Rev. Lett. 110, 095505, 2013), whose permittivity is the slab's own answer to a field in r²SCAN. With a hole the bands' fillings are held, with few or no empty bands, so VASP's warnings of too few bands and of their order are expected. The energy is minimised until a step gains under 3 meV, or for at most 16 steps (twice, if those still gain over 30), in PBEsol from the ground state's orbitals, and then in each other functional from the last one's. That aims at the state which grows out of the ground state, though where the hole pulls an empty level down, electrons can drift into it. Charges are Bader's, from critic2, and count the hole's own. They're only a rough guide to a shift, since a hole makes its atom's basin swell, and the border between two atoms of one element moves easily. So a species' gain of Bader electrons overstates what the hole draws from the slab, most of all where its atom is bonded to the surface. A bond here is a distance within about 0.4 Å of the sum of two covalent radii.", "scale": "The calculation gives only differences, so each functional is made to match one measured line of each element, which no shift depends on: N 1s at 405.52 eV in NH3 gas (as given by Jana and Herbert, 2023); C 1s at 290.84 eV in CH4 gas (as given by Wang and Chong, 2025); Zn 2p3/2 at 1021.8 eV from the Fermi level in zinc (as given by the X-Ray Data Booklet), with HSE06 made to match r²SCAN on ZnMe2 gas instead; O 1s at 539.9 eV in H2O gas (as given by Ozaki et al., 2016). ", "known_errors": "Our lab check was on OH, water and small molecules on oxides, half of them on TiO₂. r²SCAN missed 14 measured shifts between two lines of one element in one sample by 0.30 eV on average, or 11% of their mean size (HSE06 by 0.31 eV and PBEsol by 0.29 eV), and by 1.1 at most, and had the right sign in 14 of the 14 of 0.2 eV or more. It missed 4 distances between lines of unlike elements by 0.34 eV on average, or 0.16% (HSE06 by 0.26 eV and PBEsol by 0.53 eV), and by 0.5 at most. That met our own marks. The scale of Zn is set in a metallic crystal, and carries over to other materials less well. On such scales r²SCAN's binding energies of gases were off from measurements by -0.1 to +0.1 eV for Sn, -1.2 to -0.3 eV for Ti, -1.1 to -0.3 eV for Cr, +0.3 to +0.4 eV for Fe and +0.2 to +0.9 eV for Co (at most 0.3%), and no other element was tested. A distance between such a line and another element's has that error too, and shifts between like compounds should be surer. On the molecules by which we chose the PAW files, r²SCAN's shifts differed on average from those of all-electron PySCF, whose whole core relaxes, by 0.04 eV for N (1%; 8 molecules; 0.02 eV in the final-state part alone), 0.05 eV for C (1%; 10 molecules; 0.03 eV in the final-state part alone), 0.14 eV for Zn (6%; 3 molecules; 0.29 eV in the final-state part alone) and 0.03 eV for O (2%; 8 molecules; 0.05 eV in the final-state part alone). In tests on a few insulators and semiconductors, a line moved by 0.03 eV on average and 0.16 at most with the holes twice as far apart, at the same coverage (21 holes, in PBEsol); by 0.03 eV on average and 0.10 at most with a thicker slab (9 holes, in PBEsol); by 0.01 eV on average and 0.08 at most with a finer k-mesh (15 holes, in PBEsol); by 0.03 eV on average and 0.13 at most with a cutoff of 600 eV and exact projectors (9 holes, in r²SCAN). Between our thin slabs of one compound, the distance of the substrate's own lines from each other varies by up to about 0.4 eV (0.7 in SrTiO₃). No shift of a surface species from a free molecule was checked against measurements, and such a one also has the error of the face's vacuum level. The lines are for this coverage, and include the field of the species in the other cells. In three PBEsol tests outside metals, a quarter of the coverage moved a line by 0.14 to 0.37 eV, or 14 to 27% of the species' change to the vacuum level. A line also depends on its structure: bonds 0.02 Å shorter moved one molecule's Hf 4f by 0.22 eV.", "not_calculated": "The lines of 1 further sort of atom in or beside the species.", "substrate": {"about": "Its own lines are of a hole on one atom near the clean slab's middle, which is only 5 Å under its outermost atoms, moved by their initial-state shifts to the mean of that element's atoms there.", "doubt": "This polar slab has a field of its own, which tilted the inner levels by about 0.14 eV a bilayer in a PBEsol test of one ending. That lowers the top's lines against the substrate's own by roughly 0.2 eV, which isn't taken out, and can be most of a shift.", "binding_energy_eV": {"Zn 2p3/2": {"r²SCAN": 1024.07, "HSE06": 1024.06, "PBEsol": 1024.09}, "O 1s": {"r²SCAN": 533.28, "HSE06": 533.11, "PBEsol": 533.52}}, "standard_deviation_of_those_atoms'_levels_in_r²SCAN_eV": {"Zn": 0.13, "O": 0.07}, "electronic_permittivity_in_the_slab's_middle_in_r²SCAN": 4.5, "change_of_the_vacuum_level_from_the_clean_face's_in_r²SCAN_eV": 1.0}, "lines": [{"line": "N 1s", "atom": "N1", "which_is": "N in C6H6N, bonded to H and C, and to Zn of the surface", "atoms_like_it_with_itself": 1, "bond_lengths_ang": {"H": [1.01], "C": [1.36], "surface Zn": [1.95]}, "height_over_the_clean_face's_outermost_heavy_atom_ang": 0.8, "binding_energy_eV": {"r²SCAN": 400.84, "HSE06": 400.82, "PBEsol": 400.95}, "shifts": [{"from": "free aniline's N bonded to 2 H and C", "eV": {"r²SCAN": -4.44, "HSE06": -4.45, "PBEsol": -4.36}, "initial-state_part_in_r²SCAN_eV": -2.28, "final-state_part_in_r²SCAN_eV": -2.16}], "in_r²SCAN": {"bader_charge_without_and_with_the_hole_e": [-1.34, -1.24], "species'_gain_of_bader_electrons_with_the_hole": 0.22, "correction_for_the_hole's_images_already_included_eV": 3.24}}, {"line": "C 1s", "atom": "C2", "which_is": "C in C6H6N, bonded to N and 2 C", "atoms_like_it_with_itself": 1, "bond_lengths_ang": {"N": [1.36], "C": [1.42, 1.42]}, "height_over_the_clean_face's_outermost_heavy_atom_ang": 1.5, "binding_energy_eV": {"r²SCAN": 288.8, "HSE06": 288.95, "PBEsol": 288.82}, "shifts": [{"from": "free aniline's C bonded to N and 2 C", "eV": {"r²SCAN": -2.53, "HSE06": -2.46, "PBEsol": -2.58}, "initial-state_part_in_r²SCAN_eV": -1.22, "final-state_part_in_r²SCAN_eV": -1.31}], "in_r²SCAN": {"bader_charge_without_and_with_the_hole_e": [0.5, -0.79], "species'_gain_of_bader_electrons_with_the_hole": 0.17, "correction_for_the_hole's_images_already_included_eV": 3.34}}, {"line": "C 1s", "atom": "C3", "which_is": "C in C6H6N, bonded to H and 2 C", "atoms_like_it_with_itself": 5, "bond_lengths_ang": {"H": [1.09], "C": [1.38, 1.42]}, "height_over_the_clean_face's_outermost_heavy_atom_ang": 2.4, "binding_energy_eV": {"r²SCAN": 287.44, "HSE06": 287.5, "PBEsol": 287.52}, "shifts": [{"from": "free aniline's C bonded to H and 2 C (the mean of 2 such atoms, at 289.86 eV in r²SCAN)", "eV": {"r²SCAN": -2.42, "HSE06": -2.41, "PBEsol": -2.44}, "initial-state_part_in_r²SCAN_eV": -1.1, "final-state_part_in_r²SCAN_eV": -1.32}], "in_r²SCAN": {"bader_charge_without_and_with_the_hole_e": [-0.05, -1.25], "species'_gain_of_bader_electrons_with_the_hole": 0.16, "range_of_the_like_atoms'_initial-state_shifts_from_this_one_eV": [-0.07, 0.34], "correction_for_the_hole's_images_already_included_eV": 3.41}}, {"line": "Zn 2p3/2", "atom": "Zn4", "which_is": "surface Zn bonded to 3 O, and to N of the species", "atoms_like_it_with_itself": 1, "bond_lengths_ang": {"O": [2.01, 2.01, 2.04], "species N": [1.95]}, "height_over_the_clean_face's_outermost_heavy_atom_ang": -1.1, "binding_energy_eV": {"r²SCAN": 1024.24, "HSE06": 1024.29, "PBEsol": 1024.23}, "shifts": [{"from": "the substrate's own line", "eV": {"r²SCAN": 0.17, "HSE06": 0.23, "PBEsol": 0.14}, "initial-state_part_in_r²SCAN_eV": 0.16, "final-state_part_in_r²SCAN_eV": 0.01}], "in_r²SCAN": {"bader_charge_without_and_with_the_hole_e": [1.26, 1.84], "correction_for_the_hole's_images_already_included_eV": 2.97}}, {"line": "O 1s", "atom": "O5", "which_is": "surface O bonded to H and 3 Zn", "atoms_like_it_with_itself": 1, "bond_lengths_ang": {"H": [0.96], "Zn": [2.06, 2.16, 2.2]}, "height_over_the_clean_face's_outermost_heavy_atom_ang": 0.0, "binding_energy_eV": {"r²SCAN": 534.27, "HSE06": 534.17, "PBEsol": 534.36}, "shifts": [{"from": "the substrate's own line", "eV": {"r²SCAN": 1.0, "HSE06": 1.05, "PBEsol": 0.83}, "initial-state_part_in_r²SCAN_eV": 0.04, "final-state_part_in_r²SCAN_eV": 0.96}], "in_r²SCAN": {"bader_charge_without_and_with_the_hole_e": [-1.3, -0.84], "correction_for_the_hole's_images_already_included_eV": 3.04}}, {"line": "Zn 2p3/2", "atom": "Zn6", "which_is": "surface Zn bonded to 5 O", "atoms_like_it_with_itself": 2, "bond_lengths_ang": {"O": [2.07, 2.08, 2.08, 2.17, 2.2]}, "height_over_the_clean_face's_outermost_heavy_atom_ang": -1.0, "binding_energy_eV": {"r²SCAN": 1024.17, "HSE06": 1024.2, "PBEsol": 1024.09}, "shifts": [{"from": "the substrate's own line", "eV": {"r²SCAN": 0.1, "HSE06": 0.14, "PBEsol": 0.0}, "initial-state_part_in_r²SCAN_eV": -0.43, "final-state_part_in_r²SCAN_eV": 0.53}], "in_r²SCAN": {"bader_charge_without_and_with_the_hole_e": [1.38, 1.96], "range_of_the_like_atoms'_initial-state_shifts_from_this_one_eV": [0.0, 0.06], "correction_for_the_hole's_images_already_included_eV": 2.93}}, {"line": "Zn 2p3/2", "atom": "Zn7", "which_is": "surface Zn bonded to 4 O", "atoms_like_it_with_itself": 2, "bond_lengths_ang": {"O": [1.96, 1.99, 2.01, 2.09]}, "height_over_the_clean_face's_outermost_heavy_atom_ang": -1.2, "binding_energy_eV": {"r²SCAN": 1024.37, "HSE06": 1024.41, "PBEsol": 1024.31}, "shifts": [{"from": "the substrate's own line", "eV": {"r²SCAN": 0.3, "HSE06": 0.35, "PBEsol": 0.22}, "initial-state_part_in_r²SCAN_eV": 0.17, "final-state_part_in_r²SCAN_eV": 0.13}], "in_r²SCAN": {"bader_charge_without_and_with_the_hole_e": [1.29, 1.84], "range_of_the_like_atoms'_initial-state_shifts_from_this_one_eV": [0.0, 0.12], "correction_for_the_hole's_images_already_included_eV": 2.95}}], "agreement_of_the_functionals": {"shifts_whose_sign_they_agree_on": 6, "shifts_whose_sign_they_disagree_on": 0, "other_shifts_within_0.1_eV_of_zero_in_one_or_more": 1, "their_mean_span": "0.12 eV, or 7% of the shifts' mean size"}, "clean_face's_top_atoms'_binding_energies_in_r²SCAN_eV": ["O bonded to H and 3 Zn, 0.0 Å deep: 534.63", "Zn bonded to 5 O, 1.1 Å deep: 1024.53", "Zn bonded to 4 O, 1.4 Å deep: 1024.38", "O bonded to 4 Zn, 1.7 Å deep: 533.29", "O bonded to 4 Zn, 2.1 Å deep: 533.06"], "structure": {"about": "In Å, with z along the outward normal. The atoms with lines are numbered, and the rest of the species and the slab's nearest atoms follow.", "cell_ang": [[11.174, 0.0, 0.0], [-5.587, 9.677, 0.0], [0.0, 0.0, 25.0]], "atoms": ["N1 0.00 0.00 0.00", "C2 0.24 1.14 0.69", "C3 -0.70 1.72 1.59", "Zn4 0.46 -0.29 -1.88", "O5 8.01 2.69 -0.75", "Zn6 6.07 2.78 -1.77", "Zn7 0.47 3.02 -2.00", "C 1.47 1.83 0.56", "C 1.73 3.01 1.24", "C 0.78 3.57 2.09", "C -0.43 2.90 2.27", "H -0.90 -0.39 0.26", "H 2.25 1.37 -0.03", "H 2.70 3.49 1.11", "H 0.98 4.49 2.63", "H -1.18 3.30 2.94", "H -1.64 1.21 1.75", "H 8.26 2.65 0.18", "O -1.29 2.76 -2.82", "O 1.55 4.59 -2.58", "O 1.34 -2.00 -2.46", "O 1.44 1.34 -2.53", "O -1.43 -0.29 -2.64", "Zn 8.75 1.34 -2.11", "O 7.02 4.40 -2.63", "O 6.89 1.09 -2.67", "O 4.26 2.93 -2.78", "O -0.48 4.43 -0.79", "Zn 8.90 4.26 -1.94", "O 4.92 1.24 -0.76", "H -0.37 4.30 0.16", "Zn 3.38 1.32 -2.16", "O 4.98 4.72 -0.75", "H 4.79 1.20 0.19", "H 4.88 4.91 0.19", "Zn 0.25 6.06 -1.88", "Zn 1.42 4.50 -4.55", "Zn 6.00 5.96 -2.08", "Zn 5.78 -0.39 -1.93", "Zn 3.44 4.55 -2.10", "Zn 1.40 1.28 -4.53"]}, "run_times": ["the ground state of a slab in VASP, in PBEsol and then r²SCAN and then HSE06, with its answer to a field (125 atoms): 1,768 s on 16 vCPUs (Intel Xeon).", "a core hole of a slab in VASP, in PBEsol and then r²SCAN and then HSE06, 7 runs (125 atoms): 1,350 to 1,856 s each on 16 vCPUs (AMD EPYC, Intel Xeon)."]}